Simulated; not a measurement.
{"formula": "SbAs", "space_group": "R3m", "property": "relaxed structure and ground state", "method": {"name": "PBE+D3", "program": "dft", "in_general": "The crystal is relaxed with density functional theory in a plane-wave PAW code, using PBE+D3, with spin. That is PBE, a GGA functional, with the D3(BJ) correction for dispersion forces. DFT starts from a learned potential's guess (PET-MAD or PET-OMat) where that lies near the starting structure, and from the starting structure too where the guess goes far. A few collinear magnetic orders are tried wherever a moment survives, and the relaxation keeps the starting symmetry unless such an order lowers it. All this is at 0 K, for perfectly ordered crystals, without zero-point energy, spin–orbit coupling or a Hubbard U.", "caveats": ["SbAs is usually described with Sb and As sharing the one site of arsenic's structure. This is an ordered model of it, in R3m."]}, "values": {"volume_Å3_per_atom": 25.05, "density_g_per_cm3": 6.52, "formation_energy_eV_per_atom": -0.019, "band_gap_eV": 0.0, "magnetic_order": "none"}, "structure": {"cell": {"a": 4.063, "c": 10.513}, "sites": [["Sb", "3a", 0, 0, 0.232], ["As", "3a", 0, 0, 0.7644]], "relaxed_in": "PBE+D3", "starting_structure": "a guess, made by ordering Sb and As on the sites of arsenic's structure, in the cell of an entry of the Crystallography Open Database", "before_relaxation": {"space_group": "R3m", "cell": {"a": 4.025, "c": 10.837}, "sites": [["Sb", "3a", 0, 0, 0.232], ["As", "3a", 0, 0, 0.768]]}}, "notes_on_the_results": {"notes": ["Relaxed SbAs: space group R3m, 2 atoms in the primitive cell, 25.05 Å³ per atom, 6.52 g/cm³", "Neighbours: Sb has 6 As (3 at 2.74 and 3 at 3.14 Å). As has 6 Sb (3 at 2.74 and 3 at 3.14 Å).", "The strongest bonds, judged by their lengths, form a three-dimensional network, which would be layers without the Sb–As bonds of 3.14 Å or more.", "Formation energy: −0.019 eV per atom, from rhombohedral Sb (space group R-3m) and grey As (space group R-3m).", "Magnetism: no moments survive from a start with parallel spins.", "Band gap (PBE+D3): none, as the valence and conduction bands overlap, by at least 0.48 eV. The density of states at the Fermi level, averaged over about 0.1 eV, is 0.10 per eV per atom."]}, "run_times": {"this_calculation": ["The learned potential PET-MAD, first guess at the structure, which DFT may not use (2 atoms): 29 s on 4 vCPUs (AMD EPYC).", "PBE+D3 single point, 3 runs (2 atoms): from 3 s (6×6×6 k-mesh, light settings) to 7 s (196 k-points, spin-polarised) on 4 vCPUs, summing to 15 s.", "PBE+D3 relaxation, 2 runs (2 atoms): 11 s (7×7×7 k-mesh, 8 steps) and 12 s (9×9×9 k-mesh, 6 steps) on 4 vCPUs (Intel Xeon).", "PBE+D3 single point with band energies, 4 runs (2 atoms, 432 k-points): from 3 s (bands at 26 k-points) to 13 s (bands at 1,488 k-points) on 4 vCPUs (AMD EPYC), summing to 24 s.", "s-dftd3, D3 dispersion energies at several volumes (2 atoms): 3 s on 4 vCPUs (AMD EPYC).", "Together these used 6.3 vCPU-minutes."]}}